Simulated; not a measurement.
{"formula": "AgPbAsS3", "space_group": "P2_1/c", "property": "point defect", "of": {"defect": "interstitial H"}, "method": {"name": "r²SCAN supercell at one k-point, searched from several starting structures in PBEsol, corrected for its size, and set against HSE06's band edges", "program": "VASP 6.6.1, with our DFT code for the band edges and the permittivity, and pydefect 0.10.1 for the correction", "known_error": "Hydrogen's levels were 0.07 eV from measured ones on average in eight semiconductors; formation energies were 0.5 eV off for Schottky and Frenkel pairs, nearly all in halides, and a like calculation of neutral oxygen vacancies was 0.8 eV off."}, "notes": ["Charges from +1 to −1 were calculated, in a supercell of 48 atoms whose images lie 9.6 Å apart. There, at one mean-value k-point, away from Γ, VASP relaxed twelve defect structures with PBEsol, and then, with r²SCAN, the best at each charge that the defect held. A relaxation stops, often at its first step in the second functional, once it is predicted to gain under 4 meV more in the first or 8 meV in the second, and that gain is counted. One that runs out of steps may have up to 50 meV left. The size correction (after Kumagai and Oba) uses a static permittivity of 19 to 32 by axis.", "H₂ is taken as no richer than at 1000 K and 1 bar, and all else is at 0 K. Steam and hydrogen's other gaseous compounds are counted only as solids at 0 K, so in a crystal that hydrogen reduces easily the true formation energy is higher.", "Only its likeliest places were calculated, so a lower one may have been missed. Only the nearest neighbours are listed, so longer bonds may be left out.", "The remaining notes are on the crystal's structure and ground state.", "r²SCAN puts Cu's and Ag's filled d levels too high, so such a compound's gap is typically 0.6 to 1.1 eV too narrow, and can close.", "With spin–orbit coupling a gap in r²SCAN is usually too narrow, so it needn't be nearer the real one than the gap without."], "caution": "The crystal's structure or ground state is in some doubt; see the notes after the results.", "structure": {"cell": {"a": 6.045, "b": 12.667, "c": 7.417, "beta": 90.12}, "sites": [["Ag", "4e", 0.1931, 0.2367, 0.3909], ["Pb", "4e", 0.2581, 0.5877, 0.3393], ["As", "4e", 0.2729, 0.5937, 0.8488], ["S", "4e", 0.0958, 0.1277, 0.6556], ["S", "4e", 0.2794, 0.0497, 0.1636], ["S", "4e", 0.381, 0.7159, 0.6434]], "relaxed_in": "r²SCAN", "starting_structure": "a measured one from the Crystallography Open Database"}, "values": {"host_band_gap_eV": 2.09, "stable_charges": [1, -1], "transition_levels": [{"charges": "+1/-1", "above_valence_band_eV": 1.34, "below_conduction_band_eV": 0.74}], "formation_energy_with_fermi_level_at_valence_band_top_eV": {"+1": 0.17, "0": 1.84, "-1": 2.86}, "formation_energy_with_fermi_level_in_mid_gap_eV": 1.21, "growth_for_these_energies": {"favours_the_defect": "most", "chemical_potentials_from_elements_at_0_K_eV": {"H": -0.71}, "in_equilibrium_with": ["H₂ gas at 1000 K and 1 bar"]}, "capture_of_a_carrier": {"charge_before": 0, "captures": "electron", "zero_phonon_line_eV": 1.07, "relaxation_energy_eV": 0.78, "mean_phonon_energy_meV": null, "huang_rhys_factor": null, "classical_barrier_to_nonradiative_capture_eV": null, "emission_peak_if_radiative_eV": null, "emission_width_at_300_K_eV": null}}, "ground_state": {"method": "r²SCAN", "program": "our DFT code", "energy_above_hull_meV_per_atom": 0, "magnetic_order": "none"}, "notes_on_the_results": {"notes": ["Aligned by the mean electrostatic potential, HSE06's valence-band top lies 0.37 eV below r²SCAN's, and its conduction-band bottom 0.14 eV above r²SCAN's, whose gap is 1.58 eV with the supercell's settings. These values leave out spin–orbit coupling, which narrows the ground state's gap by 0.20 eV. Unless it is said below, a deep level stays put while those edges move, so its depth changes by that edge's shift.", "The level (+1/−1) takes more than one electron at once (negative U), and there the charge 0 lies 0.33 eV higher.", "At a charge of +1, it has 1 S at 1.36 Å. At a charge of −1, it has 1 As at 1.54 Å.", "At a charge of 0 the defect can capture an electron from the conduction-band bottom, which frees 1.07 eV. The atoms then rearrange, by 16.3 amu^½ Å in mass-weighted distance, and give 0.78 eV to phonons, so the emission peaks at 0.28 eV. Of that relaxation, 0.14 eV is the correction for the cell's size, mostly for the ions' polarisation beyond it. The motion and its forces are only those within the cell. An atom moves by 1.5 Å or more, so that distance is too long if a like site lies nearer. By the forces that set off that motion, the phonons' mean energy is 22 meV, and so the Huang–Rhys factor is 35. That makes the band 0.31 eV wide at half its height in the cold, and 0.49 eV at 300 K. The two states' parabolas cross 0.03 eV up, which is the classical barrier to capture without light. Any error in HSE06's gap passes into these energies. This capture is at the level (0/−1), 1.02 eV above the valence-band top and 1.07 eV below the conduction-band bottom. That isn't among the levels above, since the state at a charge of 0 misses being stable by 0.33 eV where it comes nearest. In that state, with one unpaired electron and 34% of the atoms' spin on one As, it has 1 S at 1.36 Å. One pair of parabolas doesn't describe so long a move, so the phonons' energy, the Huang–Rhys factor and the barrier can't be trusted. By these energies so much of what the capture frees goes to phonons that it would hardly give light, so its peak and width are only for information. The electron is taken from its band's edge, though by this method it first traps itself in this crystal, by perhaps 0.21 eV, which would lower the zero-phonon line by as much. In our tests in GaN, this method's emission peaks were 0.15 to 0.9 eV too low.", "The remaining notes are on the crystal's structure and ground state.", "The ground state's band edges weren't searched for again with spin–orbit coupling, so its gap with that may be too wide."]}, "run_times": {"this_property": ["Our DFT code, r²SCAN single point (24 atoms, 18 k-points): 18 s on 4 vCPUs (Intel Xeon).", "Our DFT code, HSE06 single point with band energies (24 atoms, 18 k-points, bands at 3 k-points): 1.7 min on 32 vCPUs (Intel Xeon).", "Our DFT code, r²SCAN single point with band energies (24 atoms, 32 k-points, bands at 4 k-points): 9 s on 16 vCPUs (Intel Xeon).", "Our DFT code, r²SCAN DFPT Γ-point phonons, permittivity and Born charges with their ground state (24 atoms, 36 k-points, further k-points of its own for the field's response): 3.0 min on 16 vCPUs (Intel Xeon).", "pydefect, finite-size charge corrections, 14 runs: 2 to 4 s each on 4 vCPUs, summing to 36 s.", "Its runs, timed or not, include those on the perfect crystal, and any on an element, but not those behind its hull of competing phases."]}}